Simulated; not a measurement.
{"formula": "CoRhGaAl", "space_group": "F-43m", "property": "magnetic ground state among collinear orders", "method": {"name": "r²SCAN", "program": "dft", "known_error": "On metals of V to Ni other than oxides and halides in our tests, it told rightly whether a magnet has a net moment or is an antiferromagnet in 82 of 96, made strong magnets' net moments 14% too large on average, and gave moments to 13 of 22 that have no magnetic order. Its competing phases and elements may have used any of our builds. Put on one zero, their energies agreed within 0.13 meV per atom in nine of ten, but about one magnetic run in fifty ended in another state."}, "notes": ["The moments are spins alone, and a site's is that within a sphere whose radius is about 0.4 of its atom's shortest bond.", "r²SCAN puts the magnetic metals Cr, Fe and Co too low in energy beside many of their compounds, so one that has been made can seem unstable, most of all where that element is among its competing phases.", "Plain r²SCAN's moments in the antiferromagnetic metals that we tested were about right where the measured ones are large, but 1 to 2 μB too high where those are about 2 μB or less. Plain r²SCAN also gives moments, small or large, to many metals that have no magnetic order."], "caution": "Some of these results are doubtful; see the notes after them.", "values": {"magnetic_order": "antiferromagnetic", "kind_of_order_is_decided_in_this_method": true, "net_moment_μB_per_formula_unit": 0.0, "site_moments_μB": {"Co": [1.07, -1.07]}, "list_of_orders": [{"order": "the ground state's order (spins opposed in 2/3 of the Co–Co pairs at 4.14 Å and none at 5.86 Å)", "energy_meV_per_magnetic_atom": -89}, {"order": "spins opposed in 2/3 of the Co–Co pairs at 4.14 Å and 1/3 at 5.86 Å", "energy_meV_per_magnetic_atom": -73}, {"order": "parallel spins (0.7 μB on Co)", "energy_meV_per_magnetic_atom": 0}, {"order": "no moments", "energy_meV_per_magnetic_atom": 22}]}, "structure": {"cell": {"a": 5.867}, "sites": [["Co", "4a", 0, 0, 0], ["Rh", "4b", 0.5, 0.5, 0.5], ["Ga", "4c", 0.25, 0.25, 0.25], ["Al", "4d", 0.75, 0.75, 0.75]], "relaxed_in": "r²SCAN", "starting_structure": "a calculated one from the Alexandria database"}, "ground_state": {"method": "r²SCAN", "program": "dft", "energy_above_hull_meV_per_atom": 39}, "notes_on_the_results": {"notes": ["By their coarse meshes of k-points, the list's energies can be several meV off.", "Spins are opposed in 2/3 of the Co–Co pairs at 4.15 Å and in none at 5.87 Å. The spins form alternating (100) layers, 2.9 Å apart.", "This is the lowest state found from five collinear starts. The list's distances and energies, per Co, are from rougher runs with fewer k-points, on the structure relaxed from parallel spins. With the two compared states relaxed and with the full k-points, this state lies 92 meV per Co below parallel spins."]}}